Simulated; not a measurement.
{"formula": "Eu2O2(SO4)", "space_group": "C2/c", "property": "relaxed structure and ground state", "method": {"name": "r²SCAN", "program": "dft", "in_general": "The crystal is relaxed with density functional theory in a plane-wave PAW code, using r²SCAN, a meta-GGA functional, with spin. DFT starts from a learned potential's guess (PET-MAD or PET-OMat) where that lies near the starting structure, and from the starting structure too where the guess goes far. A few collinear magnetic orders are tried wherever a moment survives, and the relaxation keeps the starting symmetry unless such an order lowers it. All this is at 0 K, for perfectly ordered crystals, without zero-point energy, spin–orbit coupling, a Hubbard U or long-range dispersion forces.", "caveats": ["r²SCAN can make the volume of a compound of divalent Eu 5% too small. It also binds trivalent Eu too weakly, by about 0.6 eV for each Eu atom beyond its usual error, in our test against measurement.", "The ground state's runs didn't search the filling of the open d or f shell, so a state of lower energy, perhaps with a gap, may have been missed."]}, "notes": ["r²SCAN can make the volume of a compound of divalent Eu 5% too small. It also binds trivalent Eu too weakly, by about 0.6 eV for each Eu atom beyond its usual error, in our test against measurement."], "caution": "Some of these results are doubtful; see the notes after them.", "values": {"volume_Å3_per_atom": 12.44, "density_g_per_cm3": 6.41, "formation_energy_eV_per_atom": -2.566, "cohesive_energy_eV_per_atom": 5.27, "band_gap_eV": 0.0, "magnetic_order": "ferromagnetic", "net_spin_moment_μB_per_formula_unit": 12.0, "largest_atomic_spin_moment_μB": 5.98}, "structure": {"cell": {"a": 13.846, "b": 4.181, "c": 8.109, "beta": 107.41}, "sites": [["Eu", "8f", 0.1682, 0.0098, 0.0835], ["S", "4e", 0, 0.4477, 0.25], ["O", "8f", 0.0008, 0.2378, 0.3984], ["O", "8f", 0.0921, 0.3543, 0.7955], ["O", "8f", 0.2459, 0.4813, 0.6229]], "relaxed_in": "r²SCAN", "starting_structure": "a measured one from the Crystallography Open Database", "before_relaxation": {"space_group": "C2/c", "cell": {"a": 13.67, "b": 4.193, "c": 8.139, "beta": 107.46}, "sites": [["Eu", "8f", 0.1698, 0.0046, 0.0847], ["S", "4e", 0, 0.4598, 0.25], ["O", "8f", 0.0003, 0.2309, 0.3951], ["O", "8f", 0.0925, 0.3553, 0.7958], ["O", "8f", 0.2461, 0.4889, 0.6237]]}}, "measured": ["Measured at an unlisted temperature: a = 13.670 Å, b = 4.193 Å, c = 8.139 Å and β = 107.46° (Zeitschrift für anorganische und allgemeine Chemie 628, 2171, 2002; COD 1531329). The relaxed volume is 0.7% larger. In the measured cell, the relaxed fractional coordinates put every atom within 0.06 Å of its measured place."], "notes_on_the_results": {"notes": ["Relaxed Eu₂O₂(SO₄): space group C2/c, 18 atoms in the primitive cell, 12.44 Å³ per atom, 6.41 g/cm³", "Neighbours: Eu has 8 O at 2.30 to 2.73 Å [1 more O at 3.22 Å]. S has 4 O (2 at 1.47 and 2 at 1.49 Å). O1 has 1 S at 1.49 Å and 2 Eu at 2.57 Å. O2 has 1 S at 1.47 Å and 2 Eu at 2.68 and 2.73 Å. O3 has 4 Eu at 2.30 to 2.36 Å. The shortest Eu–Eu distance is 3.58 Å.", "Formation energy: −2.566 eV per atom, from distorted bcc Eu (space group Cmme, antiferromagnetic in r²SCAN), orthorhombic S₈ (space group Fddd) and O₂ molecules.", "A moment of about 6 μB marks Eu as trivalent, or nearly so. The real trivalent ion has no moment in its ground state, since its orbital moment, which is left out here, cancels its spin. r²SCAN also puts its one empty majority-spin 4f level at or just above the Fermi level, which closes any real gap or makes it far too narrow.", "Magnetism: undecided, since the lowest states are too close to rank with confidence. One has opposed spins and no net moment, and the results here are for another, which is ferromagnetic, with a net moment of 12.00 μB per formula unit (μ₀M = 1.249 T). The moments within atomic spheres, whose radii are about 0.4 of each atom's shortest bond and so grow with it, are Eu 5.98, O3 −0.16 μB.", "This is the lowest state found from 11 collinear starts. On the structure relaxed from parallel spins, rougher runs with fewer k-points give the states these energies in meV per Eu, by the share of Eu–Eu pairs that are opposed: parallel, 0; none at 3.58 Å, none at 3.62 Å and all at 4.45 Å, +0.3; half at 3.58 Å, half at 3.62 Å and half at 4.45 Å, +13.0; all at 3.58 Å, none at 3.62 Å and none at 4.45 Å, +14.4. With the full k-points, and relaxed only where that promised a gain, the best other state lies 0.3 meV per Eu higher. The list leaves out further states, from +14.5 up.", "Band gap (r²SCAN): none, or under 0.05 eV, as the valence and conduction bands touch or nearly do. They are at most 0.03 eV apart, and the search goes no further. The density of states at the Fermi level, averaged over about 0.1 eV, is 0.11 per eV per atom. Its spin polarisation is 100%, in favour of the majority spin. It is a half-metal: the minority spin has a gap of 5.02 eV, with the Fermi level 0.98 eV above the gap's lower edge. But r²SCAN puts europium's filled 4f states too high, which often closes a gap, and makes what is said of the two spins unreliable. The electrons here nearly fill whole bands, so the real crystal may well be a semiconductor."], "on_the_method": {"caveats": ["A moment of about 6 μB marks Eu as trivalent, or nearly so. The real trivalent ion has no moment in its ground state, since its orbital moment, which is left out here, cancels its spin. r²SCAN also puts its one empty majority-spin 4f level at or just above the Fermi level, which closes any real gap or makes it far too narrow.", "The density of states at the Fermi level, averaged over about 0.1 eV, is 0.11 per eV per atom. Its spin polarisation is 100%, in favour of the majority spin. It is a half-metal: the minority spin has a gap of 5.02 eV, with the Fermi level 0.98 eV above the gap's lower edge. But r²SCAN puts europium's filled 4f states too high, which often closes a gap, and makes what is said of the two spins unreliable."]}}, "run_times": {"this_calculation": ["r²SCAN single point (18 atoms, 48 k-points, spin-polarised): 15 s on 4 vCPUs (AMD EPYC).", "r²SCAN single point, 16 runs (spin-polarised): from 8 s (18 atoms, 120 k-points, light settings) to 63 s (18 atoms, 432 k-points) on 16 vCPUs, summing to 5.1 min.", "r²SCAN relaxation (18 atoms, 200 k-points, spin-polarised, 6 steps): 21 s on 16 vCPUs (AMD EPYC).", "r²SCAN single point with band energies, 3 runs (18 atoms, 432 k-points, spin-polarised): from 31 s (bands at 10 k-points) to 67 s (bands at 30 k-points) on 16 vCPUs, summing to 2.2 min.", "Together these used 2.1 vCPU-hours."]}}